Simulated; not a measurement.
{"title": "A matched pair for the selective deposition of Mo: MoCl₅, with SiMe₃(NMe₂) as the inhibitor, on H-terminated Si(110) and on SiO₂", "precursor": "MoCl₅ [molybdenum pentachloride]", "inhibitor": "SiMe₃(NMe₂) [(dimethylamino)trimethylsilane]", "co-reactant": "H₂ [hydrogen]", "series": ["Selective deposition: MoCl₅ [molybdenum pentachloride], after SiMe₃(NMe₂) [(dimethylamino)trimethylsilane], on two surfaces. The first is each member in turn, and the second is amorphous SiO₂ with 4.1 OH per nm²"], "method": "Plane-wave PAW DFT, on periodic slabs. Learned potentials quenched any glass and proposed the poses and paths, and r²SCAN+rVV10 refined the lowest, so it gives the structures, bond lengths and charges. The other functionals' energies are single points on those structures, with hybrids only where the slab has a gap. A lower pose or path may exist, and only a few sorts of first reaction were searched. On a layer those were up to three sorts at what is left of the surface, and one attack on the inhibitor.", "known_errors": "Such calculations failed our test of whether they predict a measured selectivity. A kinetic rule, which we fixed beforehand, turned their energies into a call of growth on one surface, on the other, or with no selectivity. It was right for 22 of 50 published cases (44%), where always saying “no selectivity” is right for 25. Of the 25 selective cases it got 6 and had 3 backwards, and it called 9 of the other 25 selective. Where all the functionals agreed it was right for 19 of 38. On 24 further cases it got 11, as does that same guess. This tests the slabs, the energies and that rule together, and says nothing of any one energy's accuracy. The simpler comparisons of rates that are given here weren't tested themselves, and neither they nor the methods' agreement should be read as a forecast of whether or where a film grows. Each surface is one small, ideal patch, which is taken to stay as it is. A rate is that of the most reactive site that was found, however scarce, so a face with few such sites can seem as reactive as one with many. Steps, grain boundaries, dirt, later reactions, the precursor's decomposition in the gas and the growth of nuclei are left out, so a ratio of first steps' rates isn't a film's selectivity. This method's transition states missed our check against measurements: r²SCAN+rVV10 put 18 of 19, mostly of small molecules on silicon and metals, lower against the gas than experiments do, and was off by 0.38 eV on average (76% of their mean size, or 3.7 decades in a rate at 250 °C), and rev-vdW-DF2 by 0.30 eV (59%). A second check judged r²SCAN+rVV10's mean errors by pass marks that we fixed beforehand. Its measurements are mostly of small molecules, and its desorptions mostly of weakly bound ones, near 200 K. The 55 free-energy barriers to desorption from metals were 22% off, mostly too high, which passes, but is no better than guessing one value for all (rev-vdW-DF2 was 30% off, mostly too low, and misses). Without Au and Ag r²SCAN+rVV10's error is 32%, which would miss. The 31 on bare oxides and graphite were 18% off, which passes (rev-vdW-DF2 was 29% off, and misses). The 20 prefactors of desorption were 1.5 decades off, mostly too high, which only just passes, but is no better than guessing one value for all. The 16 free-energy barriers to a first reaction on metals were 26% off, mostly too low, which misses (rev-vdW-DF2 was 26% off, mostly too low, and misses). The 14 free-energy barriers to a layer's decomposition on metals were 51% off, mostly too high, which misses, and is no better than guessing one value for all (rev-vdW-DF2 was 50% off, and misses). The worst was four times too high, in a perfect layer that left its fragments no free site, and 3 more layers gave no value. The 10 chances that a precursor reacts at a collision were 4.2 decades off, too high in 8, which misses, and is no better than guessing one value for all (rev-vdW-DF2 was 4.0 decades off, too high in 8, and misses). About half of those references are our estimates from the dose that saturates a face, whereas the calculation is for its best site. The 12 chances that H₂ or CH₄ reacts at a collision with a metal were 1.6 decades off, too high in 12, which passes (rev-vdW-DF2 was 1.0 decades off, too high in 10, and passes). The 43 full layers' densities were 27% off, which misses. On metals the outcome was right for 42 of 43 molecules that react on heating, and 18 of 27 that leave whole, which misses. Another 5 of its slowest cases hadn't ended. No rate was checked for a precursor of Mo, Ru or Hf, on a native oxide, or for any precursor on a layer. The SiO₂ slab isn't in its lowest form. The values here count from the slab as it was prepared, unless they say otherwise.", "definitions": "Energies are electronic ones, in eV, with no zero-point term. A binding energy, a top and a reaction energy count from the surface and the molecule apart, and are negative where they lie lower. A reaction's top is its highest saddle, or what stands in for one, and its products may lie higher still. Its barrier is that top above the whole molecule's bound state, as it's given. No barrier was searched between that state and the gas or a path's start, so the desorption barrier is taken as the binding's size. A reaction's values are those of the site where its path was followed, and its product may lie lower at another. A table of the fastest reaction's rates takes each method's own fastest at each temperature. But on a layer each reaction's way in from the gas was followed too, and gives the top where it's the harder step. A layer's loss counts from the intact layer, with any co-reactant apart. It's that of one of the better-held molecules, so a weaker one may go sooner, and the last ones later. A method that has no value for it is given r²SCAN+rVV10's in the fates. Those and the uptakes are a freshly dosed layer's, before any co-reactant. A star marks what is bound to the surface, and ·H a molecule or ligand that has taken up a hydrogen.", "rates": {"about": "Rates are by transition-state theory, from each named method's energies on r²SCAN+rVV10's structures, with a value for each temperature. The spread is the range of the methods' logarithms. rev-vdW-DF2 and optB88-vdW are close kin, so their agreement shows little. Gases are ideal, with their translation, rigid rotation, symmetry number and spin. Calculated vibrations are r²SCAN+rVV10's harmonic ones, of the whole molecule and of the surface's light atoms that it engages. A small imaginary one counts as real, and any under 50 cm⁻¹ is raised to that. Vibrations from the clean face are r²SCAN+rVV10's harmonic ones for the same sort of state without the inhibitor, so they leave out any entropy that crowding takes. Estimated vibrations come from a rule of ours, which turns a gas's rigid motions into soft vibrations and is fitted to calculated ones, so their prefactors are only typical ones. On 919 calculated states, most of them outside that fit, it misses the free energy's thermal part by 12% on average (about 13-fold in a rate at 280 °C), and by far more with bulky ligands, so it's shifted to match a like calculated state where there is one. Every site is taken to cover 0.2 nm², to match the calculated one, to ignore its neighbours and to trap each molecule that strikes it while it's empty. Desorption follows from that by detailed balance. “At once” marks a constant over kT/h, about 10¹³ s⁻¹, where this theory fails and no spread is given. A reaction's rate is how fast an unreacted site is converted for good, if that were its only reaction. A product can fall back until its by-product leaves, or until a further step uses it up, which is assumed to take a second. Only the time that a site spends unreacted is counted, so a rate can exceed that step's. A layer's group that leaves as a molecule counts as lost only once it's in the gas. The rate includes the wait for a molecule, so it can't exceed the collisions, and methods that all reach that limit may still differ on the barrier. Tunnelling, other conformers and a weakly bound molecule's free gliding are left out, so the spread isn't the whole error. These are single steps on an ideal face, and not rates of growth.", "celsius": [250, 400, 550], "pressures_Pa": {"precursor": 10, "inhibitor": 100, "co-reactant": 100}}, "surfaces": {"H-terminated Si(110)": {"is": "Si(110), with one H on each top Si atom", "slab's_band_edges_from_the_vacuum_eV": {"r²SCAN+rVV10": {"highest_filled": -5.3, "lowest_empty": -3.23}, "HSE06-D3(BJ)": {"highest_filled": -5.52, "lowest_empty": -3.02}}}, "SiO₂": {"is": "amorphous SiO₂ with 4.1 OH per nm²", "note": "This is one patch of 1.5 nm² of one glass, whose sites differ from each other and from other patches'. It has strained small rings, and hollows about 5 Å deep.", "slab's_band_edges_from_the_vacuum_eV": {"r²SCAN+rVV10": {"highest_filled": -8.15, "lowest_empty": -1.93}, "HSE06-D3(BJ)": {"highest_filled": -9.09, "lowest_empty": -1.75}}}}, "precursor_on_the_clean_surfaces": {"H-terminated Si(110)": {"cell": "1.25 nm², 84 atoms before the gas, 2×2 k-points and 510 eV", "whole_molecule": {"held_by": "no bond or hydrogen bond, going by distances", "shortest_distances_Å": {"its Mo to the face's H": 2.92}, "its_most_stretched_bond": "Mo–Cl, by 4%", "binding_energy_eV": {"r²SCAN+rVV10": -0.49, "rev-vdW-DF2": -0.48, "optB88-vdW": -0.64, "HSE06-D3(BJ)": -0.62, "spread": "0.16 eV (33%)"}, "vibrations": "calculated", "desorption": {"log10_rate_constant_per_second": {"r²SCAN+rVV10": [13.0, "at once", "at once"], "rev-vdW-DF2": ["at once", "at once", "at once"], "optB88-vdW": [11.5, 12.6, "at once"], "HSE06-D3(BJ)": [11.7, 12.8, "at once"]}}}, "fastest_reaction_by_r²SCAN+rVV10_at_400_C": {"equation": "Si–H* + MoCl₅ → Si–MoCl₄* + HCl", "doubts": ["Some of these results are doubtful; see the notes after them."], "sort": "exchange of its Cl with the face's Si–H", "lengths_at_its_top_Å": {"Si–H, parting": 5.12, "H–Cl, forming": 1.29, "Mo–Si, forming": 3.15}, "barrier_eV": {"r²SCAN+rVV10": 1.03, "rev-vdW-DF2": 1.26, "optB88-vdW": 1.27, "HSE06-D3(BJ)": 0.62, "spread": "0.65 eV (63%)"}, "top_eV": {"r²SCAN+rVV10": 0.54, "rev-vdW-DF2": 0.79, "optB88-vdW": 0.63, "HSE06-D3(BJ)": 0.0, "spread": "0.79 eV (146%)"}, "reaction_energy_with_the_by_product_in_the_gas_eV": {"r²SCAN+rVV10": 0.73, "rev-vdW-DF2": 0.7, "optB88-vdW": 0.66, "HSE06-D3(BJ)": 0.32, "spread": "0.41 eV (56%)"}, "the_same_with_the_product_settled_to_a_lower_form_which_the_rates_do_not_use_eV": {"r²SCAN+rVV10": 0.44, "rev-vdW-DF2": 0.4, "optB88-vdW": 0.34, "HSE06-D3(BJ)": 0.04, "spread": "0.40 eV (91%)"}, "desorption_barrier_of_the_by_product_eV": {"r²SCAN+rVV10": 0.33, "rev-vdW-DF2": 0.3, "optB88-vdW": 0.36, "HSE06-D3(BJ)": 0.35, "spread": "0.06 eV (18%)"}, "vibrations": "calculated", "log10_prefactor_per_second_at_400_C": 15.0, "notes_on_the_results": {"doubts": ["The total spin changes on its way, and that crossing wasn't calculated."]}}, "log10_rate_of_the_fastest_reaction_per_site_per_second": {"r²SCAN+rVV10": [-4.3, -2.8, -1.8], "rev-vdW-DF2": [-5.0, -4.0, -3.1], "optB88-vdW": [-3.7, -3.0, -2.2], "HSE06-D3(BJ)": [-0.2, 0.5, 0.9], "spread": [4.8, 4.5, 4.0]}, "other_reactions": [{"equation": "MoCl₅ → MoCl₅*, with new covalent bonds", "r²SCAN+rVV10": {"top_eV": 0.06, "reaction_energy_eV": -0.02}, "notes_on_the_results": {"doubts": ["At 400 °C its product mostly falls back."]}}, {"equation": "Si–H* + MoCl₅ → Si–Cl* + MoHCl₄", "r²SCAN+rVV10": {"top_eV": 0.45, "reaction_energy_with_the_by_product_in_the_gas_eV": -0.16}}, {"equation": "MoCl₅ → MoCl₄* + Cl*, opening one of the face's Si–Si bonds", "doubts": ["Some of these results are doubtful; see the notes after them."], "r²SCAN+rVV10": {"top_eV": 0.8, "reaction_energy_eV": 0.08}, "notes_on_the_results": {"doubts": ["At 400 °C its product mostly falls back.", "The total spin changes on its way, and that crossing wasn't calculated.", "One of its bonds parts where no saddle was located, so its saddle is that of another stage."]}}]}, "SiO₂": {"cell": "1.45 nm², 101 atoms before the gas, 1×1 k-points and 540 eV", "whole_molecule": {"held_by": "1 bond between its Mo and the face's O and 1 hydrogen bond between its Cl and the face's H", "shortest_distances_Å": {"its Mo to the face's O": 2.28, "its Cl to the face's H": 2.11}, "bader_charge_of_the_bound_molecule_e": -0.04, "binding_energy_eV": {"r²SCAN+rVV10": -1.08, "rev-vdW-DF2": -0.9, "optB88-vdW": -1.18, "HSE06-D3(BJ)": -1.15, "spread": "0.28 eV (26%)"}, "vibrations": "calculated", "desorption": {"log10_prefactor_per_second_at_400_C": 17.6, "log10_rate_constant_per_second": {"r²SCAN+rVV10": [8.3, 10.4, 11.7], "rev-vdW-DF2": [10.0, 11.7, 12.8], "optB88-vdW": [7.4, 9.7, 11.1], "HSE06-D3(BJ)": [7.6, 9.9, 11.3], "spread": [2.6, 2.0, 1.7]}}}, "fastest_reaction_by_r²SCAN+rVV10_at_400_C": {"equation": "O–H* + MoCl₅ → O–MoCl₄* + HCl", "doubts": ["Some of these results are doubtful; see the notes after them."], "sort": "exchange of its Cl with the face's O–H", "lengths_at_its_top_Å": {"O–H, parting": 1.83, "H–Cl, forming": 1.31, "Mo–O, forming": 1.96}, "barrier_eV": {"r²SCAN+rVV10": 0.66, "rev-vdW-DF2": 0.6, "optB88-vdW": 0.56, "HSE06-D3(BJ)": 0.64, "spread": "0.10 eV (15%)"}, "top_eV": {"r²SCAN+rVV10": -0.41, "rev-vdW-DF2": -0.31, "optB88-vdW": -0.62, "HSE06-D3(BJ)": -0.51, "spread": "0.31 eV (76%)"}, "reaction_energy_with_the_by_product_in_the_gas_eV": {"r²SCAN+rVV10": -0.2, "rev-vdW-DF2": -0.15, "optB88-vdW": -0.4, "HSE06-D3(BJ)": -0.35, "spread": "0.25 eV (125%)"}, "the_same_with_the_product_settled_to_a_lower_form_which_the_rates_do_not_use_eV": {"r²SCAN+rVV10": -0.67, "rev-vdW-DF2": -0.5, "optB88-vdW": -0.65, "HSE06-D3(BJ)": -0.72, "spread": "0.22 eV (33%)"}, "desorption_barrier_of_the_by_product_eV": {"r²SCAN+rVV10": 0.34, "rev-vdW-DF2": 0.31, "optB88-vdW": 0.4, "HSE06-D3(BJ)": 0.37, "spread": "0.09 eV (26%)"}, "vibrations": "calculated", "log10_prefactor_per_second_at_400_C": 13.3, "notes_on_the_results": {"doubts": ["Another proposed path, which might be lower, came to nothing in DFT."]}}, "log10_rate_of_the_fastest_reaction_per_site_per_second": {"r²SCAN+rVV10": [3.1, 2.3, 1.8], "rev-vdW-DF2": [2.2, 1.6, 1.2], "optB88-vdW": [4.1, 3.7, 3.1], "HSE06-D3(BJ)": [3.8, 3.0, 2.4], "spread": [1.9, 2.1, 1.9]}, "other_reactions": [{"equation": "MoCl₅ → MoCl₄* + Cl*", "no_result": "DFT followed it, but its top, its product or its rate was unsound, so its values are left out. As calculated it wasn't clearly faster than those that are given, though it might be."}]}}, "inhibitor_on_the_clean_surfaces": {"H-terminated Si(110)": {"cell": "1.25 nm², 84 atoms before the gas, 2×2 k-points and 510 eV", "whole_molecule": {"held_by": "no bond or hydrogen bond, going by distances", "shortest_distances_Å": {"its H to the face's H": 2.29}, "binding_energy_eV": {"r²SCAN+rVV10": -0.42, "rev-vdW-DF2": -0.44, "optB88-vdW": -0.6, "HSE06-D3(BJ)": -0.53, "ωB97M-V": -0.53, "spread": "0.18 eV (43%)"}, "vibrations": "calculated", "desorption": {"log10_rate_constant_per_second": {"r²SCAN+rVV10": ["at once", "at once", "at once"], "rev-vdW-DF2": ["at once", "at once", "at once"], "optB88-vdW": [12.0, 13.1, "at once"], "HSE06-D3(BJ)": [12.7, "at once", "at once"], "ωB97M-V": [12.8, "at once", "at once"]}}}, "fastest_reaction_by_r²SCAN+rVV10_at_400_C": {"equation": "Si–H* + SiMe₃(NMe₂) → Si–SiMe₃* + HNMe₂", "doubts": ["Some of these results are doubtful; see the notes after them."], "sort": "exchange of its NMe₂ with the face's Si–H", "lengths_at_its_top_Å": {"Si–H, parting": 2.86, "H–N, forming": 1.02, "Si–Si, forming": 2.67}, "barrier_eV": {"r²SCAN+rVV10": 1.63, "rev-vdW-DF2": 1.57, "optB88-vdW": 1.65, "HSE06-D3(BJ)": 1.56, "ωB97M-V": 1.76, "spread": "0.20 eV (12%)"}, "top_eV": {"r²SCAN+rVV10": 1.21, "rev-vdW-DF2": 1.13, "optB88-vdW": 1.05, "HSE06-D3(BJ)": 1.04, "ωB97M-V": 1.24, "spread": "0.20 eV (17%)"}, "reaction_energy_with_the_by_product_in_the_gas_eV": {"r²SCAN+rVV10": 0.37, "rev-vdW-DF2": 0.32, "optB88-vdW": 0.29, "HSE06-D3(BJ)": 0.13, "ωB97M-V": 0.37, "spread": "0.24 eV (65%)"}, "desorption_barrier_of_the_by_product_eV": {"r²SCAN+rVV10": 0.33, "rev-vdW-DF2": 0.32, "optB88-vdW": 0.43, "HSE06-D3(BJ)": 0.35, "ωB97M-V": 0.36, "spread": "0.11 eV (33%)"}, "vibrations": "calculated", "log10_prefactor_per_second_at_400_C": 10.0, "notes_on_the_results": {"doubts": ["A stretch of its way has no located saddle, and a higher one may lie there.", "One of its bonds parts where no saddle was located, so its saddle is that of another stage."]}}, "log10_rate_of_the_fastest_reaction_per_site_per_second": {"r²SCAN+rVV10": [-15.5, -12.4, -10.4], "rev-vdW-DF2": [-14.8, -11.8, -9.9], "optB88-vdW": [-14.0, -11.2, -9.4], "HSE06-D3(BJ)": [-13.9, -11.1, -9.3], "ωB97M-V": [-15.8, -12.6, -10.6], "spread": [1.9, 1.5, 1.3]}, "other_reactions": [{"equation": "Si–H* + SiMe₃(NMe₂) → Si–NMe₂* + SiHMe₃", "r²SCAN+rVV10": {"top_eV": 1.85, "reaction_energy_with_the_by_product_in_the_gas_eV": 0.24}}]}, "SiO₂": {"cell": "1.45 nm², 101 atoms before the gas, 1×1 k-points and 540 eV", "whole_molecule": {"held_by": "1 hydrogen bond between its N and the face's H", "shortest_distances_Å": {"its N to the face's H": 1.61}, "its_most_stretched_bond": "Si–N, by 3%", "bader_charge_of_the_bound_molecule_e": 0.12, "binding_energy_eV": {"r²SCAN+rVV10": -1.08, "rev-vdW-DF2": -1.06, "optB88-vdW": -1.3, "HSE06-D3(BJ)": -1.18, "ωB97M-V": -1.06, "spread": "0.24 eV (22%)"}, "vibrations": "calculated", "desorption": {"log10_prefactor_per_second_at_400_C": 18.2, "log10_rate_constant_per_second": {"r²SCAN+rVV10": [8.8, 10.9, 12.2], "rev-vdW-DF2": [9.0, 11.1, 12.4], "optB88-vdW": [6.7, 9.3, 10.9], "HSE06-D3(BJ)": [7.9, 10.2, 11.7], "ωB97M-V": [9.1, 11.1, 12.4], "spread": [2.4, 1.8, 1.5]}}}, "fastest_reaction_by_r²SCAN+rVV10_at_400_C": {"equation": "O–H* + SiMe₃(NMe₂) → O–SiMe₃* + HNMe₂", "doubts": ["Some of these results are doubtful; see the notes after them."], "sort": "exchange of its NMe₂ with the face's O–H", "lengths_at_its_top_Å": {"O–H, parting": 2.16, "H–N, forming": 1.02, "Si–O, forming": 1.93}, "barrier_eV": {"r²SCAN+rVV10": 0.45, "rev-vdW-DF2": 0.48, "optB88-vdW": 0.43, "HSE06-D3(BJ)": 0.54, "ωB97M-V": 0.38, "spread": "0.16 eV (36%)"}, "top_eV": {"r²SCAN+rVV10": -0.64, "rev-vdW-DF2": -0.59, "optB88-vdW": -0.87, "HSE06-D3(BJ)": -0.64, "ωB97M-V": -0.68, "spread": "0.28 eV (44%)"}, "reaction_energy_with_the_by_product_in_the_gas_eV": {"r²SCAN+rVV10": -0.99, "rev-vdW-DF2": -0.92, "optB88-vdW": -1.02, "HSE06-D3(BJ)": -1.01, "ωB97M-V": -1.0, "spread": "0.10 eV (10%)"}, "desorption_barrier_of_the_by_product_eV": {"r²SCAN+rVV10": 0.51, "rev-vdW-DF2": 0.47, "optB88-vdW": 0.66, "HSE06-D3(BJ)": 0.54, "ωB97M-V": 0.54, "spread": "0.19 eV (37%)"}, "vibrations": "calculated", "log10_prefactor_per_second_at_400_C": 12.1, "notes_on_the_results": {"doubts": ["An approximate top stands in for its transition state, so its rate is rough.", "Its top is a saddle that a separate search of ours found, and wasn't converged again here."]}}, "log10_rate_of_the_fastest_reaction_per_site_per_second": {"r²SCAN+rVV10": [3.3, 2.4, 1.7], "rev-vdW-DF2": [2.8, 2.0, 1.4], "optB88-vdW": [5.1, 4.1, 3.2], "HSE06-D3(BJ)": [3.3, 2.3, 1.7], "ωB97M-V": [3.7, 2.6, 2.0], "spread": [2.3, 2.1, 1.8]}}}, "inhibitor_layers": {"H-terminated Si(110)": {"no_layer": "No layer was built, since by r²SCAN+rVV10 the whole molecule leaves within a second even at 100 °C, and no reaction that was found would leave a lasting product within an hour at 1 kPa and up to 400 °C."}, "SiO₂": {"form": "a layer of SiC₃H₉ from SiMe₃(NMe₂), held by Si–O bonds, in place of some of the face's H (SiMe₃(NMe₂) + H* → SiC₃H₉* + C₂H₇N)", "molecules_in_the_cell": 4, "molecules_per_nm2": 2.8, "height_Å": 3.1, "bonds_to_the_face": {"Si–O": {"for_each_molecule": 1.0, "mean_Å": 1.67}}, "share_of_the_face_hidden_from_above": 0.79, "widest_opening_from_above_Å": 3.2, "widest_opening_with_one_missing_Å": 5.1, "face's_protons_left_in_the_cell": {"O–H": 2}, "energy_of_adding_the_first_eV": {"r²SCAN+rVV10": -1.06, "rev-vdW-DF2": -0.97, "optB88-vdW": -1.11, "HSE06-D3(BJ)": -1.12, "ωB97M-V": -1.06, "spread": "0.15 eV (14%)"}, "loss_by_heat": {"equation": "C₃H₉OSi* + H* → C₃H₁₀OSi", "doubts": ["Some of these results are doubtful; see the notes after them."], "top_eV": {"r²SCAN+rVV10": 1.49, "rev-vdW-DF2": 1.39, "optB88-vdW": 1.46, "HSE06-D3(BJ)": 1.59, "ωB97M-V": 1.52, "spread": "0.20 eV (13%)"}, "reaction_energy_with_the_by_product_in_the_gas_eV": {"r²SCAN+rVV10": 2.16, "rev-vdW-DF2": 1.95, "optB88-vdW": 2.21, "HSE06-D3(BJ)": 2.31, "ωB97M-V": 2.17, "spread": "0.36 eV (17%)"}, "vibrations": "calculated and estimated", "log10_rate_per_molecule_per_second": {"r²SCAN+rVV10": [-1.4, 2.0, 4.1], "rev-vdW-DF2": [-0.4, 2.7, 4.7], "optB88-vdW": [-1.5, 2.2, 4.3], "HSE06-D3(BJ)": [-2.5, 1.3, 3.5], "ωB97M-V": [-1.7, 1.8, 3.9], "spread": [2.1, 1.4, 1.2]}, "notes_on_the_results": {"doubts": ["Its top has no imaginary vibration among the atoms that were moved, so it's very flat, or needs more of the face to move.", "A path with a saddle 0.28 eV lower was passed over, for its poorer product or its other stages.", "The step C₃H₉OSi* + H* → C₃H₁₀OSi uses up a cell's 2 remaining acidic H, so by itself it can take at most 2 of its 4 molecules, and only thins the layer.", "The layer is crowded, in that its weakest molecule gains 0.4 eV less than a lone one in r²SCAN+rVV10. Any one molecule's loss can relieve that, so a fast loss may only thin the layer."]}}, "loss_by_H₂": {"equation": "C₃H₉Si* + H₂ → C₃H₁₀Si + H*", "doubts": ["Some of these results are doubtful; see the notes after them."], "top_eV": {"r²SCAN+rVV10": 2.46, "rev-vdW-DF2": 2.38, "optB88-vdW": 2.44, "HSE06-D3(BJ)": 2.45, "ωB97M-V": 2.59, "spread": "0.21 eV (9%)"}, "reaction_energy_with_the_by_product_in_the_gas_eV": {"rev-vdW-DF2": 1.13, "optB88-vdW": 1.4, "HSE06-D3(BJ)": 1.21, "ωB97M-V": 1.29}, "vibrations": "calculated", "log10_rate_per_molecule_per_second": {"rev-vdW-DF2": [-19.4, -14.2, -10.9], "optB88-vdW": [-20.0, -14.7, -11.3], "HSE06-D3(BJ)": [-14.7, -11.3], "ωB97M-V": [-21.4, -15.8, -12.2]}, "notes_on_the_results": {"doubts": ["The layer is crowded, in that its weakest molecule gains 0.4 eV less than a lone one in r²SCAN+rVV10. Any one molecule's loss can relieve that, so a fast loss may only thin the layer."]}}}}, "precursor_on_a_full_layer": {"SiO₂": {"note": "These take the layer as given, though r²SCAN+rVV10 doesn't show it to stay at 400 or 550 °C.", "cell": "1.45 nm², with 149 atoms in the slab and its layer, 1×1 k-points and a cutoff of 540 eV", "not_searched": ["The clean face's reaction MoCl₅ → MoCl₄* + Cl* wasn't searched here."], "whole_molecule": {"held_by": "no bond or hydrogen bond, going by distances", "shortest_distances_Å": {"its Cl to an inhibitor's H": 2.87}, "height_of_its_Mo_above_the_undisturbed_layer's_highest_heavy_atom_Å": 1.3, "bader_charge_of_the_bound_molecule_e": -0.01, "binding_energy_eV": {"r²SCAN+rVV10": -0.56, "rev-vdW-DF2": -0.51, "optB88-vdW": -0.76, "HSE06-D3(BJ)": -0.73, "spread": "0.25 eV (45%)"}, "vibrations": "estimated", "desorption": {"log10_rate_constant_per_second": {"r²SCAN+rVV10": [12.5, "at once", "at once"], "rev-vdW-DF2": [13.0, "at once", "at once"], "optB88-vdW": [10.6, 12.0, 12.8], "HSE06-D3(BJ)": [10.9, 12.2, 12.9], "spread": [2.4, null, null]}}}, "fastest_reaction_by_r²SCAN+rVV10_at_400_C": {"equation": "O–[C₃H₉Si]* + MoCl₅ → O–MoCl₄* + [C₃H₉Si]Cl, where the inhibitor's group is in square brackets", "sort": "an attack across the Si–O bond that anchors the inhibitor", "lengths_at_its_top_Å": {"Si–O, parting": 2.84, "Si–Cl, forming": 3.61, "Mo–O, forming": 1.97}, "barrier_eV": {"r²SCAN+rVV10": 1.67, "rev-vdW-DF2": 1.73, "optB88-vdW": 1.61, "HSE06-D3(BJ)": 1.74, "spread": "0.13 eV (8%)"}, "top_eV": {"r²SCAN+rVV10": 1.11, "rev-vdW-DF2": 1.22, "optB88-vdW": 0.86, "HSE06-D3(BJ)": 1.01, "spread": "0.36 eV (32%)"}, "reaction_energy_with_the_by_product_in_the_gas_eV": {"r²SCAN+rVV10": 0.11, "rev-vdW-DF2": 0.23, "optB88-vdW": 0.24, "HSE06-D3(BJ)": 0.0, "spread": "0.24 eV (218%)"}, "desorption_barrier_of_the_by_product_eV": {"r²SCAN+rVV10": 0.28, "rev-vdW-DF2": 0.19, "optB88-vdW": 0.57, "HSE06-D3(BJ)": 0.31, "spread": "0.38 eV (136%)"}, "vibrations": "estimated", "log10_prefactor_per_second_at_400_C": 12.2}, "log10_rate_of_the_fastest_reaction_per_site_per_second": {"r²SCAN+rVV10": [-12.0, -9.5, -7.8], "rev-vdW-DF2": [-13.1, -10.3, -8.5], "optB88-vdW": [-9.6, -7.6, -6.3], "HSE06-D3(BJ)": [-11.1, -8.7, -7.2], "spread": [3.5, 2.7, 2.2]}, "other_reactions": [{"equation": "O–H* + MoCl₅ → O–MoCl₄* + HCl", "doubts": ["Some of these results are doubtful; see the notes after them."], "r²SCAN+rVV10": {"top_eV": 1.68, "reaction_energy_with_the_by_product_in_the_gas_eV": 0.57}, "notes_on_the_results": {"doubts": ["Its saddle wasn't followed down to the reactants and the products."]}}]}}, "precursor_on_a_layer_with_one_molecule_missing": {"SiO₂": {"note": "These take the layer as given, though r²SCAN+rVV10 doesn't show it to stay at 400 or 550 °C.", "cell": "1.45 nm², with 137 atoms in the slab and its layer, 1×1 k-points and a cutoff of 540 eV", "not_searched": ["The clean face's reaction MoCl₅ → MoCl₄* + Cl* wasn't searched here."], "whole_molecule": {"held_by": "no bond or hydrogen bond, going by distances", "shortest_distances_Å": {"its Cl to the face's Si": 3.53}, "height_of_its_Mo_above_the_undisturbed_layer's_highest_heavy_atom_Å": 0.4, "bader_charge_of_the_bound_molecule_e": 0.0, "binding_energy_eV": {"r²SCAN+rVV10": -0.66, "rev-vdW-DF2": -0.58, "optB88-vdW": -0.86, "HSE06-D3(BJ)": -0.81, "spread": "0.28 eV (42%)"}, "vibrations": "estimated", "desorption": {"log10_prefactor_per_second_at_400_C": 16.5, "log10_rate_constant_per_second": {"r²SCAN+rVV10": [11.6, 12.7, "at once"], "rev-vdW-DF2": [12.4, "at once", "at once"], "optB88-vdW": [9.6, 11.2, 12.2], "HSE06-D3(BJ)": [10.1, 11.6, 12.5], "spread": [2.8, null, null]}}}, "fastest_reaction_by_r²SCAN+rVV10_at_400_C": {"equation": "O–H* + MoCl₅ → O–MoCl₄* + HCl", "sort": "exchange of its Cl with the face's O–H", "lengths_at_its_top_Å": {"O–H, parting": 1.31, "H–Cl, forming": 1.47, "Mo–O, forming": 1.99}, "barrier_eV": {"r²SCAN+rVV10": 0.84, "rev-vdW-DF2": 0.98, "optB88-vdW": 0.98, "HSE06-D3(BJ)": 1.0, "spread": "0.16 eV (19%)"}, "top_eV": {"r²SCAN+rVV10": 0.18, "rev-vdW-DF2": 0.41, "optB88-vdW": 0.12, "HSE06-D3(BJ)": 0.19, "spread": "0.29 eV (161%)"}, "reaction_energy_with_the_by_product_in_the_gas_eV": {"r²SCAN+rVV10": 0.12, "rev-vdW-DF2": 0.32, "optB88-vdW": 0.11, "HSE06-D3(BJ)": 0.03, "spread": "0.29 eV (242%)"}, "vibrations": "calculated and from the clean face and estimated", "log10_prefactor_per_second_at_400_C": 12.1, "notes_on_the_results": {"doubts": ["In DFT its products didn't keep the equation's bonds while they lay together on the surface, so only their energy apart is given."]}}, "log10_rate_of_the_fastest_reaction_per_site_per_second": {"r²SCAN+rVV10": [-2.1, -1.8, -1.5], "rev-vdW-DF2": [-4.3, -3.5, -3.0], "optB88-vdW": [-1.5, -1.3, -1.2], "HSE06-D3(BJ)": [-2.2, -1.9, -1.6], "spread": [2.8, 2.2, 1.8]}, "other_reactions": [{"equation": "O–[C₃H₉Si]* + MoCl₅ → O–MoCl₄* + [C₃H₉Si]Cl, where the inhibitor's group is in square brackets", "doubts": ["Some of these results are doubtful; see the notes after them."], "r²SCAN+rVV10": {"top_eV": 1.19, "reaction_energy_with_the_by_product_in_the_gas_eV": -0.05}, "notes_on_the_results": {"doubts": ["Its saddle wasn't followed down to the reactants and the products."]}}]}}, "comparison": {"about": "These are calculated steps on ideal slabs, and no forecast of whether or where a film grows, even where the methods agree. A rule that we built on such steps called 22 of 50 published cases of selective deposition rightly (44%), where always saying “no selectivity” gets 25. What follows comes from the same states as the rates above. The precursor's uptake is how often an empty site gains it for at least a second. Where the bound molecule stays that long, every collision is assumed to count, less any that a calculated saddle before that state turns back. Otherwise it's the collisions times the chance of its likeliest reaction that leaves its central atom there. It has a range where a product can fall back or carry that atom off, or where the whole molecule, if it ignored its neighbours, would fill most sites but leaves within a second, as the further step that uses that state up takes a second or no time. Where r²SCAN+rVV10 has a by-product leave within that second, its calculated exit is the further step, and gives no range. By our own criterion the inhibitor stays where a lone molecule takes the layer's form within 100 s at 100 Pa, and then can't return to the gas within a second. A form that loses an H to a metal, or an acidic one to a bare metallic nitride's N or a metal's adsorbed O (whose hop to the metal is assumed), stays instead unless it's over 0.2 eV uphill in free energy, with that H adsorbed or gone as H₂ at 0.1 Pa, and always where we lack the H's energy. The layer is then taken to be complete, unless heat removes one of its molecules, or takes one over the top of a scission on a metal (other than a β hydrogen's), within a second, which may only thin it, and the precursor then has no rate. Nor has it where a form that wouldn't last crosses such a top, or loses one of two fragments other than H, sooner than it returns to the gas. Otherwise, where no form stays the surface is taken to be clean, though a few molecules may still break there, and where only another form does, whose layer wasn't calculated, the precursor has no rate. A layer is full by our own cut-off on what a further molecule gains, and a missing molecule's site is as it was before the inhibitor came. Further bonds, cross-links and reactions of a molecule's leftover ligands are left out, and only a few sorts of loss were searched. A form that has given off a by-product is assumed not to return, though on a hydroxylated oxide it might, by taking a neighbouring OH's proton.", "the_inhibitor's_fate": {"H-terminated Si(110)": {"r²SCAN+rVV10": ["reacts too slowly to stay", "reacts too slowly to stay", "reacts too slowly to stay"], "rev-vdW-DF2": ["reacts too slowly to stay", "reacts too slowly to stay", "reacts too slowly to stay"], "optB88-vdW": ["reacts too slowly to stay", "reacts too slowly to stay", "reacts too slowly to stay"], "HSE06-D3(BJ)": ["reacts too slowly to stay", "reacts too slowly to stay", "reacts too slowly to stay"], "ωB97M-V": ["reacts too slowly to stay", "reacts too slowly to stay", "reacts too slowly to stay"]}, "SiO₂": {"r²SCAN+rVV10": ["stays", "is thinned by heat", "is thinned by heat"], "rev-vdW-DF2": ["stays", "is thinned by heat", "is thinned by heat"], "optB88-vdW": ["stays", "is thinned by heat", "is thinned by heat"], "HSE06-D3(BJ)": ["stays", "is thinned by heat", "is thinned by heat"], "ωB97M-V": ["stays", "is thinned by heat", "is thinned by heat"]}}, "log10_of_the_precursor's_uptake_on_H-terminated Si(110)_over_that_on_SiO₂": {"without the inhibitor": {"r²SCAN+rVV10": ["-7.5 to -5.4", -5.1, -3.7], "rev-vdW-DF2": ["-8.5 to -5.9", "-5.9 to -4.5", -4.3], "optB88-vdW": ["-9.0 to -6.1", "-6.9 to -5.3", -5.3], "HSE06-D3(BJ)": [-4.0, -2.5, -1.5], "spread": [5.0, 4.4, 3.8]}}, "at_400_C": {"the inhibitor": "By r²SCAN+rVV10, on H-terminated Si(110) the inhibitor reacts too slowly to stay, and on SiO₂ it is thinned by heat. On SiO₂ the inhibitor's own barrier is rough, as its top is no saddle. On SiO₂ heat removes a better-held molecule of the layer in very roughly 10^-2 s (C₃H₉OSi* + H* → C₃H₁₀OSi, +2.2 eV), but that uses up the acidic H, and so only thins it. What that leaves can differ from the calculated gap.", "without the inhibitor": "By r²SCAN+rVV10, on H-terminated Si(110) the precursor is taken up by reacting (Si–H* + MoCl₅ → Si–MoCl₄* + HCl), at about 10^-3 s⁻¹. On H-terminated Si(110) every H is taken to stay, but some may leave as H₂ at this temperature, and the uptake at the freed atoms, which is left out, could be far faster and so overturn any lead of the other face's. On SiO₂ the precursor is taken up by reacting (O–H* + MoCl₅ → O–MoCl₄* + HCl), at about 10^2 s⁻¹. On SiO₂ that reaction may have an easier way than the one that is given, so the rate may be too low. Its calculated uptake is at least tenfold faster on SiO₂ by all 4 methods. It's over 1 s⁻¹ on both by HSE06-D3(BJ)."}}}